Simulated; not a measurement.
{"formula": "Cs3KAu2H6", "space_group": "P-3m1", "property": "band gap", "method": {"name": "HSE06, without phonons or spin–orbit coupling, but for the values that name the coupling", "program": "dft", "known_error": "In our tests on 150 semiconductors to which it gave 1 to 4 eV, HSE06 missed the measured gap by 0.3 eV on average, and was up to about 1 eV too narrow in ionic ones."}, "notes": ["HSE06's band edges were sought on its k-mesh, at points where the ground state's bands lie at or near their edges, and where its own levels pointed to a narrower gap. So a place that symmetry doesn't fix is usually taken from those bands, and is only rough.", "The change that spin–orbit coupling makes to the gap is from HSE06 made self-consistent with it.", "Coordinates of k are in the reciprocal axes of the conventional cell."], "structure": {"cell": {"a": 6.666, "c": 7.346}, "sites": [["Cs", "1a", 0, 0, 0], ["Cs", "2d", "1/3", "2/3", 0.2592], ["K", "1b", 0, 0, 0.5], ["Au", "2d", "1/3", "2/3", 0.7293], ["H", "6i", 0.1847, 0.8153, 0.7256]], "relaxed_in": "r²SCAN+rVV10", "starting_structure": "a calculated one from the Alexandria database"}, "values": {"band_gap_eV": 2.83, "gap_type": "indirect", "valence_top_at": "K", "conduction_bottom_at": "near k = (0, 0, 0.4)", "least_direct_gap_eV": 3.13, "least_direct_gap_at": "L", "band_gap_with_spin_orbit_eV": 2.82, "least_direct_gap_with_spin_orbit_eV": 3.12}, "ground_state": {"method": "r²SCAN+rVV10", "program": "dft", "energy_above_hull_meV_per_atom": 51, "band_gap_eV": 2.18, "band_gap_with_spin_orbit_eV": 2.16, "magnetic_order": "none"}, "run_times": {"this_property": ["HSE06 single point with band energies, 2 runs (12 atoms): 16 s (18 k-points, bands at 2 k-points) and 30 s (36 k-points, bands at 7 k-points) on 16 vCPUs (Intel Xeon).", "HSE06+SOC single point with band energies (12 atoms, 18 k-points, bands at 2 k-points): 98 s on 16 vCPUs (Intel Xeon).", "Together these used 38 vCPU-minutes."]}}